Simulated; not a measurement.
{"material": "amorphous SiO₂/largely crystalline HfO₂ with an oxide layer of 50% Ba and 50% Bi", "family": "dipole layers between amorphous silica and largely crystalline hafnia", "design": {"dopant": "Ba", "codopant": "Bi", "share": 50}, "added_cations_1e14_per_cm2": {"Ba": 3.63, "Bi": 3.63}, "method": "Learned potentials made this structure. NEP89 quenched the two films, and PET-MAD relaxed them, and then, with every mass set to 25 u, melted the middle of the stack at 5000 K, held it at 3200 K for 4.5 ps, cooled it to 1400 K in 9 ps and then to 100 K, and relaxed it. r²SCAN at 500 eV (PAW, Γ point, dipole correction) then relaxed it for up to 12 steps, towards 0.12 eV/Å. Atoms tagged 0 stayed where the potentials put them, and those tagged 2 moved as one body. The undoped stacks' and crystalline oxides' values were calculated beforehand in the DFT code, with the same PAW files. A threshold shift is the vacuum step of a blank, which is the same stack with a layer of HfO₂, less this stack's.", "check_against_measurements": "This method missed its check: for six elements, differences between mean shifts were 0.32 V off, where 0.25 was allowed and predicting no change gives 0.44. That supports a large change's direction, and not its size. The other quantities are unchecked. No measured shift was compared for Ba. No measured shift was compared for Bi.", "limits": "There is no silicon channel, gate metal or fixed charge, and the layer was put at the interface by hand. The potentials have no explicit long-range electrostatics. PET-MAD's energies favour large dipoles more than r²SCAN's do, so it probably exaggerates differences between layers. The slab's free faces can set its gap. The melt's height is fixed by an assumed volume for each oxide, which the added thickness mostly repeats.", "note": "This is one small glass. Its step scatters from glass to glass by 0.6 to 1.2 V, depending on the layer, so only the mean of many is a prediction. A state's shares are as the DFT code divides it among the atoms, and another division would give other shares.", "zero_of_the_shifts": "The blank only adds HfO₂ to HfO₂, which should shift nothing, yet its vacuum step lies 0.26 ± 0.05 V from that of the stack with no layer, for an unknown cause. So the zero of these shifts is unsure by about that much, and those from the blank were mostly more negative than the measured ones.", "threshold_shift_of_all_cells_V": {"mean": -1.156, "standard_error": 0.077, "cells": 127, "mean_from_the_stack_with_no_layer": -0.893}, "r2SCAN": {"vacuum_step_hafnia_less_silica_eV": -0.389, "slab_gap_eV": 4.005, "highest_filled_state_shares": {"O": 0.95, "Si": 0.0, "Hf": 0.04, "Ba": 0.0, "Bi": 0.0}, "lowest_empty_state_shares": {"O": 0.42, "Si": 0.01, "Hf": 0.07, "Ba": 0.09, "Bi": 0.41}, "threshold_shift_V": -0.963, "largest_force_left_eV_per_angstrom": 0.081, "dopants": {"Ba": {"effective_coordination_number": 4.95, "oxygen_bond_angstrom": 2.644, "share_of_its_oxygens_on_Si": 0.21, "share_of_its_oxygens_on_Hf": 0.74}, "Bi": {"effective_coordination_number": 3.75, "oxygen_bond_angstrom": 2.165, "share_of_its_oxygens_on_Si": 0.0, "share_of_its_oxygens_on_Hf": 0.93}}, "Si_O_Si_bridges": 46, "oxygens_on_one_Si": 4, "O_O_bonds": 0}, "structure_from_the_learned_potentials": {"cell_angstrom": [10.5, 10.5, 30.0], "elements": "O O O O Si O O Si O Si O Si O O O O O Si Si O O Si Si Si O Si O O O Si O O O Si Si O O O Si O Si O O Si O Si O O Si O O O O O Si O O O O O O Si O Si Si O O O Si O O Si O O Hf O O O O O Hf O Hf Hf O O O Hf Hf O Hf Hf O O Hf Hf O O O O O O O O O Hf O O Hf Hf O O O O O O O Hf O O O Hf Hf Hf O Hf Hf O O O Hf O O O Hf O O O Hf O Hf O Hf O Ba Bi O Bi O Bi O Ba Ba O O O O O Bi Ba O O", "tags": "111010101100111010101010011111110101000001110000000000011001110011110001112212122212112122222111111122121221212212112121112111222212211221112122111111111111111111", "positions_angstrom": [[4.274, 4.044, 11.37], [7.932, 8.497, 9.785], [5.603, 3.332, 14.469], [5.884, 2.443, 5.752], [0.761, 1.848, 11.764], [0.564, 1.267, 5.667], [6.802, 2.045, 12.423], [8.22, 1.629, 8.552], [8.59, 6.093, 9.848], [3.718, 5.404, 10.692], [4.979, 0.571, 7.518], [3.121, 4.092, 7.935], [7.124, 10.086, 11.67], [0.962, 6.931, 9.82], [1.202, 8.146, 12.167], [8.508, 2.124, 5.513], [9.537, 9.591, 11.824], [9.2, 8.319, 6.129], [1.537, 8.33, 9.216], [8.0, 7.351, 5.523], [5.703, 0.977, 10.103], [5.835, 0.018, 8.771], [8.157, 8.902, 11.332], [1.862, 1.843, 9.029], [3.276, 1.653, 5.883], [4.412, 7.819, 9.294], [8.199, 1.774, 10.182], [3.133, 4.999, 9.26], [10.267, 5.92, 11.931], [1.076, 6.69, 11.411], [7.854, 4.926, 12.28], [2.493, 5.916, 11.679], [7.012, 6.582, 7.8], [8.63, 6.023, 11.507], [3.934, 6.487, 6.422], [3.047, 8.527, 9.769], [9.583, 1.3, 7.749], [5.411, 6.386, 5.728], [4.66, 1.943, 6.702], [0.157, 7.94, 5.48], [6.974, 6.236, 6.199], [0.716, 9.515, 9.916], [3.193, 1.922, 10.021], [5.615, 2.003, 13.595], [1.915, 0.639, 7.938], [9.534, 1.0, 6.145], [1.792, 3.168, 8.067], [2.84, 7.321, 5.563], [8.152, 7.243, 8.761], [7.395, 0.229, 8.364], [2.162, 9.77, 5.677], [4.149, 7.168, 7.864], [7.429, 4.682, 5.881], [3.195, 5.057, 6.647], [1.643, 8.293, 6.06], [2.019, 2.87, 12.112], [4.746, 6.652, 10.414], [9.048, 9.944, 5.878], [7.467, 2.858, 7.794], [8.125, 7.495, 12.137], [4.07, 9.804, 16.113], [6.997, 1.125, 11.111], [4.41, 3.12, 7.791], [1.981, 0.748, 6.292], [3.506, 2.583, 11.49], [0.644, 1.853, 10.108], [5.49, 8.988, 9.12], [10.002, 2.16, 12.616], [7.337, 3.072, 6.186], [9.196, 7.953, 7.732], [1.437, 8.235, 7.657], [0.605, 9.544, 11.537], [7.747, 0.727, 19.983], [0.313, 0.541, 20.669], [2.189, 0.519, 24.092], [0.437, 6.917, 24.516], [6.151, 0.662, 17.745], [2.193, 9.766, 22.508], [3.834, 8.742, 20.816], [5.69, 9.773, 22.504], [9.188, 0.52, 24.09], [5.69, 7.246, 22.705], [9.223, 9.824, 20.226], [5.689, 0.523, 24.088], [3.056, 4.186, 16.247], [2.379, 0.848, 19.194], [5.689, 1.996, 22.698], [5.677, 4.528, 20.277], [7.441, 8.36, 22.988], [7.44, 4.477, 24.461], [5.689, 5.772, 24.093], [0.441, 3.105, 22.99], [3.941, 4.476, 24.465], [8.204, 9.646, 16.098], [6.204, 9.986, 16.071], [0.607, 1.989, 19.191], [0.424, 8.512, 20.81], [0.069, 6.112, 17.409], [2.397, 5.988, 18.688], [0.517, 3.276, 20.888], [0.44, 4.475, 24.461], [9.19, 7.241, 22.695], [5.902, 0.707, 14.535], [7.443, 6.92, 24.515], [0.659, 4.832, 15.081], [7.44, 3.109, 22.987], [2.19, 7.238, 22.702], [7.399, 8.705, 20.74], [3.938, 8.358, 22.992], [0.555, 7.201, 19.003], [7.44, 9.727, 24.463], [0.438, 9.725, 24.459], [7.383, 3.392, 20.892], [2.19, 1.988, 22.7], [0.63, 2.51, 17.057], [2.15, 8.494, 18.852], [3.938, 6.918, 24.52], [1.243, 4.459, 17.084], [9.191, 1.991, 22.7], [7.694, 5.795, 20.085], [3.988, 3.421, 20.8], [2.31, 4.672, 20.403], [3.939, 3.109, 22.99], [7.288, 7.274, 18.812], [5.896, 8.143, 15.121], [2.019, 9.835, 20.399], [2.189, 5.769, 24.093], [5.689, 4.524, 22.506], [3.939, 1.668, 24.516], [3.941, 9.726, 24.465], [9.163, 4.464, 20.452], [7.439, 1.67, 24.514], [9.187, 9.769, 22.505], [8.218, 2.093, 16.54], [7.512, 2.096, 18.449], [9.191, 4.518, 22.504], [0.44, 1.666, 24.519], [0.336, 5.743, 20.327], [3.921, 7.306, 19.3], [5.461, 6.008, 18.769], [9.189, 5.771, 24.087], [2.006, 3.501, 18.81], [0.441, 8.354, 22.987], [2.192, 4.517, 22.509], [9.188, 7.347, 15.416], [2.58, 4.806, 14.254], [5.613, 8.519, 18.684], [9.745, 0.71, 16.288], [9.82, 0.457, 18.375], [5.807, 10.154, 20.207], [9.218, 8.22, 18.852], [5.525, 5.411, 16.149], [3.788, 1.814, 17.314], [7.599, 6.587, 17.046], [5.983, 3.347, 18.594], [9.269, 3.177, 18.941], [3.934, 5.964, 20.764], [3.289, 6.689, 15.007], [3.99, 8.601, 14.403], [8.656, 3.476, 14.041], [1.345, 0.326, 12.144], [4.288, 1.74, 12.626]]}, "structure_after_r2SCAN": {"cell_angstrom": [10.5, 10.5, 30.0], "elements": "O O O O Si O O Si O Si O Si O O O O O Si Si O O Si Si Si O Si O O O Si O O O Si Si O O O Si O Si O O Si O Si O O Si O O O O O Si O O O O O O Si O Si Si O O O Si O O Si O O Hf O O O O O Hf O Hf Hf O O O Hf Hf O Hf Hf O O Hf Hf O O O O O O O O O Hf O O Hf Hf O O O O O O O Hf O O O Hf Hf Hf O Hf Hf O O O Hf O O O Hf O O O Hf O Hf O Hf O Ba Bi O Bi O Bi O Ba Ba O O O O O Bi Ba O O", "tags": "111010101100111010101010011111110101000001110000000000011001110011110001112212122212112122222111111122121221212212112121112111222212211221112122111111111111111111", "positions_angstrom": [[4.234, 4.053, 11.376], [7.913, 8.5, 9.765], [5.448, 3.175, 14.436], [5.884, 2.443, 5.752], [0.695, 1.876, 11.73], [0.564, 1.267, 5.667], [6.719, 2.008, 12.416], [8.22, 1.629, 8.552], [8.562, 6.094, 9.861], [3.711, 5.414, 10.678], [4.979, 0.571, 7.518], [3.121, 4.092, 7.935], [7.078, 10.079, 11.635], [0.892, 6.966, 9.784], [1.141, 8.178, 12.125], [8.508, 2.124, 5.513], [9.499, 9.661, 11.762], [9.2, 8.319, 6.129], [1.521, 8.349, 9.211], [8.0, 7.351, 5.523], [5.683, 0.99, 10.079], [5.835, 0.018, 8.771], [8.136, 8.922, 11.305], [1.862, 1.843, 9.029], [3.276, 1.653, 5.883], [4.406, 7.817, 9.296], [8.173, 1.779, 10.18], [3.126, 5.006, 9.249], [10.263, 5.921, 11.903], [1.042, 6.721, 11.368], [7.828, 4.993, 12.358], [2.476, 5.982, 11.607], [7.012, 6.582, 7.8], [8.622, 6.034, 11.52], [3.934, 6.487, 6.422], [3.03, 8.502, 9.778], [9.583, 1.3, 7.749], [5.411, 6.386, 5.728], [4.66, 1.943, 6.702], [0.157, 7.94, 5.48], [6.974, 6.236, 6.199], [0.715, 9.555, 9.886], [3.188, 1.928, 9.992], [5.489, 1.868, 13.546], [1.915, 0.639, 7.938], [9.534, 1.0, 6.145], [1.792, 3.168, 8.067], [2.84, 7.321, 5.563], [8.152, 7.243, 8.761], [7.395, 0.229, 8.364], [2.162, 9.77, 5.677], [4.149, 7.168, 7.864], [7.429, 4.682, 5.881], [3.195, 5.057, 6.647], [1.643, 8.293, 6.06], [1.959, 2.898, 12.039], [4.761, 6.644, 10.399], [9.048, 9.944, 5.878], [7.467, 2.858, 7.794], [8.149, 7.528, 12.127], [3.682, 9.714, 15.813], [6.964, 1.124, 11.096], [4.41, 3.12, 7.791], [1.981, 0.748, 6.292], [3.457, 2.595, 11.46], [0.618, 1.854, 10.072], [5.473, 8.993, 9.118], [9.93, 2.206, 12.559], [7.337, 3.072, 6.186], [9.196, 7.953, 7.732], [1.437, 8.235, 7.657], [0.569, 9.587, 11.503], [7.36, 0.502, 19.689], [-0.088, 0.331, 20.404], [1.764, 0.284, 23.784], [0.012, 6.683, 24.209], [5.715, 0.485, 17.568], [1.768, 9.531, 22.2], [3.423, 8.523, 20.492], [5.265, 9.538, 22.197], [8.764, 0.286, 23.782], [5.265, 7.011, 22.398], [8.824, 9.605, 19.944], [5.264, 0.288, 23.781], [2.654, 4.047, 16.017], [1.987, 0.644, 18.914], [5.264, 1.761, 22.391], [5.253, 4.328, 19.989], [7.016, 8.125, 22.68], [7.015, 4.243, 24.154], [5.264, 5.538, 23.785], [0.016, 2.871, 22.682], [3.516, 4.242, 24.157], [7.813, 9.41, 15.963], [5.831, 9.76, 15.934], [0.218, 1.767, 18.919], [0.015, 8.292, 20.509], [-0.396, 5.894, 17.158], [1.958, 5.777, 18.39], [0.097, 3.058, 20.592], [0.015, 4.241, 24.154], [8.765, 7.006, 22.388], [5.711, 0.512, 14.391], [7.018, 6.685, 24.207], [0.265, 4.728, 14.868], [7.016, 2.875, 22.68], [1.765, 7.004, 22.394], [6.971, 8.479, 20.425], [3.514, 8.123, 22.684], [0.125, 6.996, 18.723], [7.015, 9.493, 24.155], [0.013, 9.49, 24.151], [6.953, 3.141, 20.547], [1.765, 1.754, 22.393], [0.208, 2.327, 16.757], [1.717, 8.293, 18.532], [3.513, 6.684, 24.212], [0.831, 4.283, 16.859], [8.766, 1.757, 22.393], [7.277, 5.571, 19.817], [3.569, 3.21, 20.5], [1.89, 4.464, 20.12], [3.514, 2.874, 22.682], [6.879, 7.062, 18.555], [5.528, 7.955, 14.93], [1.606, 9.623, 20.095], [1.764, 5.534, 23.786], [5.264, 4.289, 22.199], [3.514, 1.434, 24.208], [3.516, 9.492, 24.158], [8.756, 4.248, 20.158], [7.014, 1.435, 24.206], [8.762, 9.534, 22.197], [7.808, 1.843, 16.348], [7.07, 1.943, 18.24], [8.766, 4.284, 22.196], [0.015, 1.432, 24.212], [-0.088, 5.524, 20.035], [3.488, 7.105, 18.988], [5.057, 5.837, 18.522], [8.764, 5.537, 23.78], [1.603, 3.281, 18.534], [0.016, 8.12, 22.68], [1.767, 4.283, 22.201], [8.763, 7.154, 15.154], [2.181, 4.772, 14.08], [5.211, 8.343, 18.314], [9.34, 0.479, 16.057], [9.513, 0.183, 18.111], [5.396, 9.948, 19.883], [8.798, 8.0, 18.578], [5.125, 5.262, 15.923], [3.39, 1.663, 17.024], [7.209, 6.345, 16.806], [5.536, 3.198, 18.287], [8.87, 2.951, 18.658], [3.487, 5.769, 20.459], [2.845, 6.654, 14.861], [3.655, 8.475, 14.144], [8.481, 3.376, 14.092], [1.298, 0.363, 12.127], [4.192, 1.665, 12.538]]}, "run_times": ["melt and quench of 2 cells with the learned potential PET-MAD, 64 runs (162 atoms): 2,281 to 5,493 s each on 4 vCPUs (AMD EPYC, Intel Xeon).", "r²SCAN relaxation, 128 runs (162 atoms): 98 to 1,058 s each on 16 vCPUs (AMD EPYC, Intel Xeon).", "HSE06 single point, 4 runs (162 atoms): 398 to 1,083 s each on 16 vCPUs (AMD EPYC, Intel Xeon)."]}